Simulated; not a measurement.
{"formula": "Li2Ge3I8", "space_group": "C2/m", "property": "relaxed structure and formation energy", "method": {"name": "r²SCAN+rVV10", "program": "our DFT code"}, "notes": ["A learned potential took the relaxation's first steps, and DFT finished it. No distortion of lower symmetry was looked for, except any that an order of spins or orbitals brings, so the crystal may be unstable against one.", "The values with spin–orbit coupling rest on a further run, with no atom moved. All the others leave it out. In our tests on six compounds, our DFT code and VASP differed by 0.01 eV per atom on average in the coupling's effect on the formation energy.", "The hull is built from a list of measured and predicted phases of these elements, in the same method. Most of those were relaxed by a learned potential and then loosely by DFT, which in a few left the potential's cell as it was.", "A label such as Ge1 counts that element's sites, in the structure's order.", "The formation energy is relative to bcc Li, diamond Ge and solid I₂.", "Our list of phases has no other structure of this formula, so none was compared.", "The gap of a halide in r²SCAN+rVV10 is typically 25 to 35% too narrow, by our tests.", "With spin–orbit coupling a gap in r²SCAN+rVV10 is usually too narrow, so it needn't be nearer the real one than the gap without."], "structure": {"cell": {"a": 14.725, "b": 8.459, "c": 7.348, "beta": 109.66}, "sites": [["Li", "4i", 0.2459, 0, 0.4675], ["Ge", "2a", 0, 0, 0], ["Ge", "4h", 0, 0.2584, 0.5], ["I", "4i", 0.1285, 0, 0.7589], ["I", "4i", 0.3764, 0, 0.2549], ["I", "8j", 0.1255, 0.2492, 0.2522]], "relaxed_in": "r²SCAN+rVV10", "before_relaxation": {"source": "a calculated one from the Alexandria database", "space_group": "C2/m", "cell": {"a": 15.102, "b": 8.627, "c": 7.549, "beta": 110.05}, "sites": [["Li", "4i", 0.2453, 0, 0.4606], ["Ge", "2a", 0, 0, 0], ["Ge", "4h", 0, 0.256, 0.5], ["I", "4i", 0.1237, 0, 0.7568], ["I", "4i", 0.3768, 0, 0.265], ["I", "8j", 0.124, 0.2444, 0.2582]]}}, "values": {"formation_energy_eV_per_atom": -0.618, "energy_above_hull_meV_per_atom": 16, "cohesive_energy_eV_per_atom": 2.7, "band_gap_eV": 2.41, "gap_is_direct": false, "least_direct_gap_eV": 2.5, "density_g_per_cm3": 4.81, "volume_Å3_per_atom": 33.15, "magnetic_order": "none", "formation_energy_with_spin_orbit_eV_per_atom": -0.604, "band_gap_with_spin_orbit_eV": 2.3, "least_direct_gap_with_spin_orbit_eV": 2.37, "dimensions_of_bonding": 3, "is_polar": false, "nearest_neighbours_Å": {"Li–I": 2.85, "Ge–I": 2.92}, "neighbours": {"Li": "6 I at 2.85 to 3.17 Å [LiI₆ octahedron, uneven bonds, angles 84 to 96°]", "Ge1": "6 I at 3.00 Å [GeI₆ octahedron]", "Ge2": "6 I (2 at 2.92, 2 at 3.00 and 2 at 3.09 Å) [GeI₆ octahedron]", "I1": "3 Ge (1 at 3.00 and 2 at 3.09 Å) and 1 Li at 3.17 Å", "I2": "1 Li at 2.85 Å and 2 Ge at 2.92 Å", "I3": "2 Li at 2.86 and 3.11 Å and 2 Ge at 3.00 Å"}, "lowest_mixture_of_other_formulas": [{"formula": "GeI2", "space_group": "P-3m1", "share_of_atoms": 0.692, "formation_energy_eV_per_atom": -0.309}, {"formula": "LiI", "space_group": "Fm-3m", "share_of_atoms": 0.308, "formation_energy_eV_per_atom": -1.365, "structure_is_from": "the Materials Project"}], "energy_above_that_mixture_meV_per_atom": 16}, "notes_on_the_results": {"notes": ["Through its 6 I, Li shares edges with 2 Li and 5 Ge, and corners with 3 Ge. Through its 6 I, Ge1 shares edges with 2 Li and 4 Ge, and corners with 6 Li. Through its 6 I, Ge2 shares edges with 4 Li and 4 Ge.", "No moments survive from a start with parallel spins.", "The band gap is indirect, from a point near k = (1, 0.2, 0) to Γ. The least direct gap lies at the zone-boundary point k = (1, 0, 0). Here k is in the reciprocal axes of the conventional cell."], "on_the_method": {"known_error": "On compounds with a large volume per atom in our tests, it missed measured formation enthalpies by 0.06 eV per atom and volumes by 1.7% on average. Its competing phases and elements may have used any of our builds. Put on one zero, their energies agreed within 0.13 meV per atom in nine of ten, but about one magnetic run in fifty ended in another state."}}, "run_times": {"relaxation_and_ground_state": ["The learned potential PET-MAD, first guess at the structure, which DFT may not use (13 atoms): 14 s on 4 vCPUs (Intel Xeon).", "Our DFT code, r²SCAN+rVV10 single point, 2 runs (13 atoms, 24 k-points): 18 s and 22 s (spin-polarised) on 4 vCPUs (Intel Xeon).", "Our DFT code, r²SCAN+rVV10 single point (13 atoms, 100 k-points): 12 s on 16 vCPUs (Intel Xeon).", "Our DFT code, r²SCAN+rVV10 relaxation (13 atoms, 24 k-points, 6 steps): 10 s on 16 vCPUs (Intel Xeon).", "Our DFT code, r²SCAN+rVV10 single point with band energies, 2 runs (13 atoms, 24 k-points): 5 s (bands at 40 k-points) and 7 s (bands at 77 k-points) on 16 vCPUs (AMD EPYC).", "Our DFT code, r²SCAN+rVV10 single point with band energies (13 atoms, 24 k-points, bands at 10 k-points): 25 s on 4 vCPUs (Intel Xeon).", "Our DFT code, r²SCAN+rVV10+SOC single point with band energies, 2 runs (13 atoms, 24 k-points): 33 s (bands at 11 k-points) and 35 s (with a search for the band edges over many further k-points) on 16 vCPUs (Intel Xeon).", "Together these used 32 vCPU-minutes."]}}